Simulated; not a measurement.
{"formula": "Na2CuCdF6", "space_group": "P2_1/c", "property": "orbital make-up of the electronic states", "method": {"name": "r²SCAN+U (U = 3 eV on Cu), with Löwdin's projections of the states", "program": "our DFT code", "known_error": "In our tests on eleven compounds of Cr to Ni, VASP's U, which acts on other orbitals than our DFT code's, gave the d states 1 to 9 points more of the valence edge, in one made the lowest empty state another band's, and moved the d states' centre up by up to 0.4 eV and the anion's p down by up to 0.6 in the five where those were compared, while another choice of orbitals often changes a share by 10 to 60% of itself."}, "notes": ["Our DFT code projects the states on free atoms' orbitals, made orthogonal by Löwdin's method, and our own script averages over energy, so counts and shares are approximate.", "A shell's centre is the mean energy of the middle 80% of its filled states, over all its element's atoms, and its marks are the means around their 10% and 90% points. Its count includes its share of the bonds, so a formally empty shell has one too.", "What a shell has below the lowest energy that is counted, as in the 2s bands of N, O and F, is left out, so its count can be short.", "In our tests against measurement (in arXiv:1505.05245 and arXiv:2007.11150), r²SCAN put the d states of Zn and Cd 1.6 to 3.2 eV too high.", "Energies are from the valence-band top, and states are counted down to −12 eV, or −17 for Cd 4d. A shell may have gaps between its marks, so its centre is a mean and needn't be a level. Weight in a distant band can pull a mark far out, and the centre too.", "The U lowers the filled states of the shell that it acts on and raises the empty ones, so these figures depend on its size.", "The shares of the highest filled and the lowest empty state are means over any states that are degenerate with them. Those within 0.3 eV can differ, since a flatter band nearby can outweigh that state.", "The rest of the states lies in shells that aren't named, such as most elements' outer s, or in no orbital, as between the atoms. Most metals' empty p shells aren't projected on, so their neighbours' counts and shares take in part of that weight.", "The remaining notes are on the crystal's structure and ground state.", "In our tests on five chlorides and bromides, the gap in r²SCAN with a U was up to 1.5 eV too narrow. We have tested no fluoride, whose gap may be several eV too narrow.", "r²SCAN+U can choose the wrong magnetic order, or give one to a crystal that really has none."], "caution": "The crystal's structure or ground state is in some doubt; see the notes after the results.", "values": {"filled_shells": {"Cu 3d": {"electrons_per_atom": 9.1, "centre_eV": -2.9, "lower_mark_eV": -5.2, "upper_mark_eV": -0.9}, "Cd 4d": {"electrons_per_atom": 9.9, "centre_eV": -5.82, "lower_mark_eV": -6.5, "upper_mark_eV": -3.1}, "F 2p": {"electrons_per_atom": 5.8, "centre_eV": -2.76, "lower_mark_eV": -4.9, "upper_mark_eV": -1.4}}, "shares_within_0.3_eV_of_the_valence_band_top_percent": {"Cu 3d": 50, "F 2p": 44, "Cd 4d": 3, "the rest": 2}, "shares_within_0.3_eV_of_the_conduction_band_bottom_percent": {"Cu 3d": 78, "F 2p": 17, "the rest": 4}, "shares_of_the_highest_filled_state_percent": {"F 2p": 49, "Cu 3d": 43, "Cd 4d": 5, "the rest": 2}, "shares_of_the_lowest_empty_state_percent": {"Cu 3d": 80, "F 2p": 17, "the rest": 3}}, "structure": {"cell": {"a": 5.457, "b": 5.643, "c": 9.638, "beta": 120.93}, "sites": [["Na", "4e", 0.2145, 0.0628, 0.7393], ["Cu", "2a", 0, 0, 0], ["Cd", "2d", 0.5, 0, 0.5], ["F", "4e", 0.1069, 0.2148, 0.4343], ["F", "4e", 0.205, 0.6852, 0.4238], ["F", "4e", 0.3876, 0.0647, 0.2518]], "relaxed_in": "r²SCAN+U (U = 3 eV on Cu)", "starting_structure": "a calculated one from the Alexandria database"}, "ground_state": {"method": "r²SCAN+U", "program": "our DFT code", "energy_above_hull_meV_per_atom": 33, "magnetic_order": "antiferromagnetic"}, "notes_on_the_results": {"notes": ["The remaining notes are on the crystal's structure and ground state.", "The electrons with a U may settle in several states, and this is the lowest that a search found in this cell."]}, "run_times": {"this_property": ["Our DFT code, r²SCAN+U single point with density of states (40 atoms, 48 k-points, 7×7×7 k-mesh for the density of states, spin-polarised): 5.8 min on 16 vCPUs (Intel Xeon)."]}}